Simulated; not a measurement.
{"title": "SiH₂CH₃* → SiH(CH₃)* + H*, at the two atoms of one dimer (Ge–SiH₂CH₃ and Ge–H) on Si(001)-2×1, with its top layer of Ge", "sort": "decomposition of an adsorbed fragment", "process": "epitaxy on Si from the vapour, or its doping, pretreatment or contamination", "equation": "SiH₂CH₃* → SiH(CH₃)* + H*", "surface": "Si(001)-2×1, with its top layer of Ge: rows of dimers, eight to a cell. It is clean but for the reacting site. The site is the two atoms of one dimer (Ge and Ge), of which the first bears SiH₂CH₃ and the second H. In the equation, * marks a group on the surface.", "series": [{"series": "decomposition of an adsorbed fragment, as the reaction changes (crystal: Si; face: (001)-2×1; cover of the other sites: none; site: the two atoms of one dimer; other atom's group: H; top layers: with its top layer of Ge)", "what_changes": "the reaction", "here": "SiH₂CH₃* → SiH(CH₃)* + H*, at the two atoms of one dimer (Ge–SiH₂CH₃ and Ge–H)"}, {"series": "decomposition of an adsorbed fragment, as the top layers change (reaction: SiH₂CH₃* → SiH(CH₃)* + H*; crystal: Si; face: (001)-2×1; cover of the other sites: none; site: the two atoms of one dimer; other atom's group: H)", "what_changes": "the top layers", "here": "with its top layer of Ge, at the two atoms of one dimer (Ge–SiH₂CH₃ and Ge–H)"}], "method": {"slab": "The slab has 7 atomic layers, and was built at the bulk's r²SCAN+rVV10 lattice constants. Its lowest two layers are held, as is the underside's ending of H. The top's reconstruction and cover were chosen, and weren't tested against others. For this record DFT relaxed all but the 64 held atoms of the slab's 152 (Ge₁₆Si₉₇CH₃₈), in a periodic cell of 15.37 by 15.37 Å at 90° (2.36 nm²) that is 25 Å high.", "dft": "Plane-wave PAW DFT in our DFT code, with a cutoff of 510 eV (around which the plane waves fade out), the single k-point (0.25, 0.25), Gaussian smearing of 0.02 eV and a dipole correction. Structures were converged on r²SCAN+rVV10's own forces, to 0.03 eV/Å unless a doubt says otherwise, by our optimiser, in which a learned potential only chooses the next point. Each energy is then a single point with a search for lower electronic states, magnetic ones included. The values in HSE06-D3(BJ), rev-vdW-DF2 and RPBE are such single points on r²SCAN+rVV10's structures, and not those methods' own minima or saddles. RPBE has no dispersion term, so can put a state that dispersion binds, as it does a large adsorbed molecule, far too high.", "search": "Paths were searched with the potential PET-MAD (PET-MAD-S 1.6, learned from r²SCAN without spin), with D3(BJ) added. From 13 choices of reacting atoms it relaxed 112 poses with the bonds half made, tried to climb from 18 of them to saddles, and drove the bonds from 26 other starts, and found 7 paths, repeats included. The choices were of these sorts: the group's H moves to a surface Ge atom that is two bonds from its site, and its Si atom bonds to a surface Ge atom that is bonded to its site; the group's H moves to a surface Ge atom that is two bonds from its site, and its Si atom bonds to a surface Ge atom that is two bonds from its site; the group's H moves to a surface Ge atom that is two bonds from its site, and its Si atom bonds to a surface Ge atom that is three or more bonds from its site; the group's H moves to a surface Ge atom that is three or more bonds from its site, and its Si atom bonds to a surface Ge atom that is bonded to its site; the group's H moves to a surface Ge atom that is three or more bonds from its site, and its Si atom bonds to a surface Ge atom that is two bonds from its site; the group's H moves to a surface Ge atom that is three or more bonds from its site, and its Si atom bonds to a surface Ge atom that is three or more bonds from its site. 2 of the lowest paths were then tried in DFT. The record gives one that runs downhill from the gas if there is one, and otherwise the lowest, preferring those without side reactions. Each saddle has a negative curvature in DFT, and was followed down on both sides. A lower path, or another reaction altogether, may exist.", "zero_point_terms": "They are harmonic, from the vibrations of 16 atoms at and around the reacting bonds, with all the others held. Each is for r²SCAN+rVV10's own states, and needn't suit a method whose value is between others.", "warnings": "The optimiser's points go through the program's interface for dynamics, which can warn of a trajectory's energy whenever the search jumps to an unrelated structure. A real change of electronic state at a given structure shows against its single point, and is then listed as a doubt."}, "known_errors": ["This sort of step missed our check against measurements. Against a barrier that we estimated from the measured lifetime of SiH₃ on Si(001) and an assumed prefactor, with zero-point terms added and the lowest of our mechanisms, r²SCAN+rVV10 was 0.34 eV too low (36% of its size). On the same structures the error was 0.34 eV (37%) in HSE06-D3(BJ), 0.53 eV (56%) in rev-vdW-DF2, 0.40 eV (43%) in RPBE.", "In 94 random steps of this kind, a second search with two to four times the tries found a path more than 0.1 eV lower, or one with no barrier, in 6, where barriers averaged 1.0 eV. Six slower ones hadn't ended, and neither search can find a mechanism that wasn't among its routes.", "On our structures, mostly of non-metals, VASP's single points repeated 133 of r²SCAN+rVV10's barriers to 0.008 eV on average (1% of their mean size), and 159 reaction energies to 0.012 eV (1%). A finer k-mesh moved such values by under 0.01 eV on average (under 1%), and by 0.17 eV at most.", "Energies are electronic ones, extrapolated to no smearing, with no zero-point, thermal or entropy terms and no spin–orbit coupling. They hold for this slab and coverage, and the slab's size wasn't varied for this case."], "doubts": ["Some of these results are doubtful; see the notes after them."], "reacting_bonds": {"site_and_mechanism": "the group's H moves to a surface Ge atom that is three or more bonds from its site, and its Si atom bonds to a surface Ge atom that is two bonds from its site", "bonds_to_form": ["H151–Ge10", "Si146–Ge7"], "bonds_to_break": ["Si146–H151"]}, "outcome": "One saddle was found on the path.", "values": [{"quantity": "barrier", "definition": "The energy of the saddle less that of the surface before the step. The path itself starts 0.04 eV above the latter, and no barrier between those two was calculated.", "eV": null}, {"quantity": "reverse barrier", "definition": "The energy of the saddle less that of the path's end.", "eV": null}, {"quantity": "reaction energy", "definition": "The energy of the path's end less that of the surface before the step. It's negative where the step releases energy. The product is the minimum in which this path ends, relaxed again from a start with unpaired spins, and may not be the lowest.", "eV": {"r²SCAN+rVV10": 0.1, "HSE06-D3(BJ)": 0.22, "rev-vdW-DF2": 0.47, "RPBE": 0.48}, "agreement": "The slab's 3 methods with dispersion agree on the sign, and span 0.37 eV. RPBE, without dispersion, has the same sign as r²SCAN+rVV10.", "zero_point_term_to_add_eV": {"r²SCAN+rVV10": -0.01}}, {"quantity": "reaction energy to the lowest product found", "definition": "The same equation's energy, to the lowest product of a separate search over sites and conformers, which was built by rule and relaxed by DFT. No path to that product was calculated. This case's series take this value. Its route or site, before it relaxed: the group's Si atom bridges to a Ge atom of the next dimer along the row, and what it loses takes that dimer's other atom. In it Ge15 is bonded to Si27, Si31, Si146 and Ge16; Ge16 is bonded to H151, Si28, Si32 and Ge15; Si146 is bonded to H152, C147, Ge11 and Ge15; H151 is bonded to Ge16.", "eV": {"r²SCAN+rVV10": -0.31, "HSE06-D3(BJ)": -0.26, "rev-vdW-DF2": -0.12, "RPBE": -0.13}, "agreement": "The slab's 3 methods with dispersion agree on the sign, and span 0.19 eV, or 61% of r²SCAN+rVV10's value. RPBE, without dispersion, has the same sign as r²SCAN+rVV10."}], "notes": ["The search met a form of the surface 0.04 eV below the one that it began from, and energies count from the lower. A state that doesn't share that form may be too high by about as much.", "Where two minima follow each other on the path, the saddle between them wasn't located. They can differ in conformation or in bonding.", "The first search's path had its top at +1.50 eV from the surface before the step in r²SCAN+rVV10, and a saddle at which none of the step's bonds was clearly changing. So the search was repeated from another seed. That gave a path whose saddles and end reach +1.52 eV, and whose last energy, with any further reactions, is +0.62 eV. It was less sound or not clearly better, so this record gives the first. The first's last energy is +0.10 eV.", "No rate is given, since the barrier or the vibrations that were calculated don't support one."], "states": {"about": "All of these are r²SCAN+rVV10's, unless a key names another method. An atom's number is its place in the cell, and a bonded neighbour is any atom within about 1.3 times the sum of the covalent radii, which at a saddle can be a mere contact. Energies count from the surface before the step, with any arriving gas far away. An imaginary wavenumber is from DFT's curvature along a direction that the optimiser's model gave, so its size is a lower limit. Stiff vibrations are the harmonic ones above 1300 cm⁻¹, of the atoms around the reacting bonds alone. Bader's charges are left out where their basins were doubtful, and on a slab with covalent bonds between like atoms, where their signs can mislead. Löwdin's are on another scale, and are too positive by the electrons that their orbitals miss, as their mean shows. Atoms' moments are Hirshfeld's. A slab's gap and edges are those of the whole thin slab at its k-points, surface states and underside included, so they aren't the material's own. Those points omit Γ, so they can overstate even the slab's gap, and serve only to compare states. The dipole is the whole cell's, and is positive where its positive end is on top.", "in_order": [{"state": "the surface before the step", "is": "a minimum", "energy_eV": 0.0, "lengths_Å": {"H151–Ge10": 6.16, "Si146–Ge7": 4.88, "Si146–H151": 1.49}, "stiff_vibrations_per_cm": [1442, 1448, 2194, 2202, 3010, 3088, 3100], "bonded_neighbours_Å": {"Ge7": "Si19 2.36, Si23 2.37, Ge8 2.50", "Ge10": "Si22 2.37, Si26 2.37, Ge9 2.52", "Si146": "H151 1.49, H152 1.49, C147 1.87, Ge11 2.37", "H151": "Si146 1.49"}, "loewdin_charges_e": {"Ge7": 0.18, "Ge10": 0.18, "Si146": 0.65, "H151": -0.08, "mean of all atoms": 0.04}, "gap_eV": {"r²SCAN+rVV10": 0.91, "HSE06-D3(BJ)": 1.32}, "band_edges_from_the_vacuum_eV": {"r²SCAN+rVV10": {"highest_filled": -5.26, "lowest_empty": -4.35}, "HSE06-D3(BJ)": {"highest_filled": -5.43, "lowest_empty": -4.1}}, "dipole_e_Å": 0.05}, {"state": "the path's start", "is": "a minimum", "energy_eV": 0.04, "lengths_Å": {"H151–Ge10": 3.75, "Si146–Ge7": 4.95, "Si146–H151": 1.49}}, {"state": "the saddle", "is": "a saddle", "energy_eV": 1.5, "lengths_Å": {"H151–Ge10": 1.56, "Si146–Ge7": 4.11, "Si146–H151": 3.21}, "angles_deg": {"Si146–H151–Ge10": 119, "H151–Si146–Ge7": 123}, "imaginary_wavenumber_per_cm": 56, "stiff_vibrations_per_cm": [1425, 1433, 1931, 2198, 3012, 3086, 3137], "bonded_neighbours_Å": {"Ge7": "Si19 2.36, Si23 2.38, Ge8 2.50", "Ge10": "H151 1.56, Si26 2.39, Si22 2.39, Ge9 2.60", "Si146": "H152 1.49, C147 1.85, Ge11 2.31", "H151": "Ge10 1.56"}, "loewdin_charges_e": {"Ge7": 0.15, "Ge10": 0.02, "Si146": 0.74, "H151": -0.06, "mean of all atoms": 0.04}, "gap_eV": {"r²SCAN+rVV10": 0.23, "HSE06-D3(BJ)": 0.54}, "dipole_e_Å": 0.44}, {"state": "intermediate 1", "is": "a minimum", "energy_eV": 0.77, "lengths_Å": {"H151–Ge10": 1.55, "Si146–Ge7": 3.27, "Si146–H151": 3.82}, "other_bonds_since_the_reactants": "Si23–Si146 formed"}, {"state": "the path's end", "is": "a minimum", "energy_eV": 0.1, "lengths_Å": {"H151–Ge10": 1.54, "Si146–Ge7": 2.45, "Si146–H151": 4.22}, "stiff_vibrations_per_cm": [1436, 1444, 2052, 2150, 3018, 3104, 3118], "bonded_neighbours_Å": {"Ge7": "Si23 2.39, Si19 2.45, Si146 2.45, Ge8 2.51", "Ge10": "H151 1.54, Si26 2.39, Si22 2.39, Ge9 2.51", "Si146": "H152 1.49, C147 1.87, Ge11 2.45, Ge7 2.45", "H151": "Ge10 1.54"}, "loewdin_charges_e": {"Ge7": -0.1, "Ge10": 0.06, "Si146": 0.61, "H151": -0.02, "mean of all atoms": 0.04}, "moments_muB": {"cell": 0.0, "Ge8": 0.53, "Ge9": -0.52}, "gap_eV": {"r²SCAN+rVV10": 0.7, "HSE06-D3(BJ)": 1.04}, "dipole_e_Å": 0.25}]}, "structures": {"about": "Positions in Å of the reacting groups and the atoms that hold them, with the vacuum along +z. The slab is periodic in its plane, so two bonded atoms may be printed a cell apart. The minima and saddles are r²SCAN+rVV10's.", "the path's start": "Ge7 8.69 3.80 14.63; Ge8 11.06 3.86 15.40; Ge9 0.53 7.69 15.40; Ge10 2.92 7.69 14.61; Ge11 8.41 7.69 15.06; Si19 7.76 1.79 13.80; Si22 3.77 5.64 13.79; Si23 7.78 5.80 13.73; Si26 3.77 9.74 13.80; Si146 7.27 7.83 17.14; C147 7.30 9.60 17.76; H151 5.87 7.39 16.90; H152 7.90 6.90 18.11", "the saddle": "Ge7 8.68 3.79 14.61; Ge8 11.05 3.87 15.41; Ge9 0.63 7.69 15.42; Ge10 3.20 7.69 15.03; Ge11 8.44 7.68 14.90; Si19 7.75 1.78 13.80; Si22 3.75 5.70 13.82; Si23 7.77 5.75 13.61; Si26 3.73 9.68 13.82; Si146 7.02 6.99 16.59; C147 7.23 7.11 18.42; H151 3.90 7.70 16.42; H152 5.98 5.99 16.23", "the path's end": "Ge7 8.27 4.00 15.04; Ge8 10.78 3.91 14.99; Ge9 0.79 7.68 15.02; Ge10 3.30 7.69 14.99; Ge11 8.38 7.48 15.05; Si19 7.75 1.89 13.91; Si22 3.79 5.67 13.80; Si23 7.85 5.76 13.47; Si26 3.75 9.71 13.80; Si146 7.53 5.76 16.57; C147 8.04 5.75 18.37; H151 3.78 7.69 16.45; H152 6.05 5.80 16.44"}, "notes_on_the_results": {"doubts": ["A further relaxation, which began with an unpaired electron on each lone dangling bond, lowered the path's end by 0.17 eV in r²SCAN+rVV10, and the values use that form. The way to it wasn't calculated, and any other state with two such bonds may be too high by about as much.", "At the saddle none of the step's own bonds is clearly forming or breaking: each is either well beyond a bond's length or little changed by the unstable mode, in which H150 moves most. So it's either a very loose saddle or that of another motion on the way, such as a group's turning. Values that rest on it are this path's, and a better path may lie lower."]}, "run_times": ["relaxations with the learned potential PET-MAD and D3(BJ) (152 atoms): 100 s on 8 vCPUs (AMD EPYC).", "r²SCAN+rVV10 relaxation in our DFT code, with the learned potential PET-MAD choosing the steps, 17 runs (152 to 154 atoms): 99 to 700 s each on 16 vCPUs (AMD EPYC, Intel Xeon).", "r²SCAN+rVV10 single point in our DFT code, with a search for lower electronic states, 23 runs (152 atoms): 104 to 690 s each on 16 vCPUs (AMD EPYC, Intel Xeon, Intel Xeon 6975P-C).", "search for the step's paths with the learned potential PET-MAD and D3(BJ), 2 runs (152 atoms): 9,352 to 11,089 s each on 16 vCPUs (AMD EPYC).", "r²SCAN+rVV10 search for saddles and their ends in our DFT code, with the learned potential PET-MAD choosing the steps, 2 runs (152 atoms): 7,392 to 11,553 s each on 16 vCPUs (AMD EPYC).", "rev-vdW-DF2 single point in our DFT code, with a search for lower electronic states, 2 runs (152 atoms): 102 to 118 s each on 16 vCPUs (AMD EPYC, Intel Xeon).", "RPBE single point in our DFT code, with a search for lower electronic states, 2 runs (152 atoms): 88 to 127 s each on 16 vCPUs (AMD EPYC, Intel Xeon).", "HSE06-D3(BJ) single point in our DFT code, with a search for lower electronic states (152 atoms): 25 s on one H100.", "rev-vdW-DF2 single points on 2 structures in our DFT code, with a search for lower electronic states, 2 runs (152 atoms): 345 to 379 s each on 16 vCPUs (AMD EPYC, AMD EPYC 9755).", "RPBE single points on 2 structures in our DFT code, with a search for lower electronic states, 2 runs (152 atoms): 204 to 417 s each on 16 vCPUs (Intel Xeon).", "HSE06-D3(BJ) single points on 2 structures in our DFT code, with a search for lower electronic states, 2 runs (152 atoms): 1,823 to 2,718 s each on 16 vCPUs (AMD EPYC, Intel Xeon).", "r²SCAN+rVV10 force constants by finite differences in our DFT code, 6 runs (152 atoms): 1,343 to 4,272 s each on 16 vCPUs (AMD EPYC, Intel Xeon).", "search for the lowest product with the learned potential PET-MAD and D3(BJ) (152 atoms): 435 s on 16 vCPUs (AMD EPYC).", "HSE06-D3(BJ) single point in our DFT code, with a search for lower electronic states (152 atoms): 1,140 s on 16 vCPUs (Intel Xeon)."]}